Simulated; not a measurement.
{"formula": "IrN2", "space_group": "P2_1/c", "property": "electronic permittivity and Born charges", "method": {"name": "HSE06 perturbation theory, with the ions held, on the structure from r²SCAN", "program": "dft", "known_error": "In our tests of HSE06 on 19 crystals without moments, the electronic permittivity was typically 2% from the measured one, and at worst 35% too low."}, "notes": ["Those differ slightly, which adds to the error of any difference between the runs, and can by itself fail a check.", "The indices and the reflectance, at normal incidence, hold well below the gap and above the vibrations, and the polarisability is by Clausius and Mossotti's relation. A single permittivity is a mean over directions, and the single index and the reflectance follow from the mean electronic permittivity. The principal indices are listed lowest first, and the birefringence is their spread.", "Tensors have x along a and y in the plane of a and b, and a Born tensor is that of the atom at its site's listed position, with a row for each direction of the field. An element's sites are numbered in the structure's order.", "The structure's stability wasn't tested in HSE06.", "The values leave out spin–orbit coupling."], "caution": "Some of these results are doubtful; see the notes after them.", "structure": {"cell": {"a": 4.837, "b": 4.899, "c": 4.877, "beta": 108.02}, "sites": [["Ir", "4e", 0.2327, 0.0004, 0.2203], ["N", "4e", 0.185, 0.0977, 0.7999], ["N", "4e", 0.3249, 0.5869, 0.1585]], "relaxed_in": "r²SCAN", "starting_structure": "a calculated one from the Open Quantum Materials Database"}, "values": {"electronic_permittivity": 13.5, "refractive_index": 3.68, "principal_refractive_indices": [3.367, 3.753, 3.901], "birefringence": 0.534, "reflectance_below_the_gap": 0.328, "electronic_polarisability_Å3_per_formula_unit": 5.29, "electronic_permittivity_tensor": [[14.5, 0, -0.5], [0, 11.3, 0], [-0.5, 0, 14.8]], "born_charges_e": [{"site": "Ir", "mean": 0.38, "tensor": [[0.06, -0.1, 0.43], [-0.3, 0.9, 0.06], [0.34, -0.05, 0.2]]}, {"site": "N1", "mean": 0.71, "tensor": [[1.17, -0.93, -0.24], [-0.13, -0.09, 0.31], [-0.25, 0.39, 1.06]]}, {"site": "N2", "mean": -1.1, "tensor": [[-1.23, 0.46, -0.2], [0.72, -0.81, -0.34], [-0.09, -0.32, -1.26]]}]}, "ground_state": {"method": "r²SCAN", "program": "dft", "energy_above_hull_meV_per_atom": 323, "magnetic_order": "none"}, "notes_on_the_results": {"notes": ["Where the gap without exact exchange is narrow or closed, as it is here, HSE06's electronic permittivity can be far off.", "The remaining notes are on the crystal's structure and ground state.", "Learned potentials relaxed some other structures of this formula and put them higher, and DFT didn't calculate them, so one may still be lower.", "At its size, the gap in r²SCAN is typically 20 to 40% too narrow, by our tests, and can be under half the real one."]}, "run_times": {"this_property": ["HSE06 single point (12 atoms, 72 k-points): 14 s on 16 vCPUs (AMD EPYC).", "HSE06 DFPT permittivity and Born charges with their ground state (12 atoms, 72 k-points): 2.6 h on 16 vCPUs (AMD EPYC).", "HSE06 DFPT permittivity and Born charges with their ground state (12 atoms, 300 k-points, 360-point k-mesh for the field's response in a reduced basis, 896-point k-mesh for the sum of the electric susceptibility, 3×3×3 k-mesh for the exact exchange in that response): 23 min on 32 vCPUs (AMD EPYC).", "r²SCAN DFPT permittivity and Born charges with their ground state (12 atoms, 72 k-points): 43 s on 16 vCPUs (AMD EPYC).", "r²SCAN DFPT permittivity and Born charges with their ground state (12 atoms, 192 k-points, further k-points of its own for the field's response): 26 s on 16 vCPUs (AMD EPYC).", "Together these used 55 vCPU-hours."]}}